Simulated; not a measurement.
{"formula": "Er2CdS4", "space_group": "Fd-3m", "property": "the gap and the moments in a hybrid functional", "method": {"name": "a hybrid functional, starting from the crystal as relaxed in r²SCAN", "program": "dft", "settings": {"hybrid": "B3LYP"}, "run_in": "B3LYP", "as_run": ["The DFT code calculated the crystal as relaxed in r²SCAN, with no atom moved, in B3LYP, which has 20% exact exchange at every range, with parameters fitted to molecules."], "in_general": "Bands and any moments are made self-consistent in the hybrid from the ground state's magnetic order, with atoms held and without spin–orbit coupling. The less a crystal screens, the more exact exchange it needs. In our tests against 125 nonmagnetic solids' measured gaps, HSE06 was mostly nearer where PBE0 gave under 5 eV, which averaged 0.5 too wide. PBE0 was nearer above. Beyond 6.5 eV both fell short. The DFT code gives the levels and the moments, and our own scripts find the band edges among them.", "caveats": ["The 4f electrons of Er are held in the core, so these bands lack their levels, some of which may really lie inside a gap.", "Our PAW files hold the 4f electrons of Er in the core, as those of a trivalent ion, so its 4f moments and levels are left out unless a method treats that shell by name."]}, "notes": ["The DFT code calculated the crystal as relaxed in r²SCAN, with no atom moved, in B3LYP, which has 20% exact exchange at every range, with parameters fitted to molecules.", "The 4f electrons of Er are held in the core, so these bands lack their levels, some of which may really lie inside a gap."], "values": {"band_gap_by_B3LYP_in_eV": 2.46}, "structure": {"origin_choice": 2, "cell": {"a": 11.155}, "sites": [["Er", "16c", 0, 0, 0], ["Cd", "8b", 0.375, 0.375, 0.375], ["S", "32e", 0.2425, 0.2425, 0.2425]], "relaxed_in": "r²SCAN", "starting_structure": "a measured one from the Crystallography Open Database"}, "notes_on_the_results": {"notes": ["Band gap (B3LYP): 2.46 eV, direct, at Γ. r²SCAN's own gap is 1.58 eV, and direct."]}, "run_times": {"this_calculation": ["B3LYP single point with band energies (14 atoms, 3×3×3 k-mesh, bands at 1 k-point): 34 s on 16 vCPUs (AMD EPYC)."]}}